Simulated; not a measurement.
{"formula": "CaAl2C2", "space_group": "P-3m1", "property": "vacancy", "of": {"defect": "Al vacancy", "charge": 0}, "method": {"name": "r²SCAN supercell, relaxed in a fixed cell", "program": "dft", "known_error": "In 25 pure metals the vacancy's energy was 0.3 eV from the measured one on average and up to 1.1 eV off, and five vacancies other than O's in compounds with a gap were 0.2 to 1.1 eV too low; no alloy or metallic compound was checked, and of magnetic compounds only two oxides, whose O vacancies were 0.3 and 0.9 eV too high."}, "notes": ["It is in a supercell of 90 atoms that repeats every 10.4 Å.", "In the compound the chemical potential of Al is at most its element's, and wherever it is lower, the vacancy costs less by as much.", "This functional tends to spread holes that may really be localised, with a distortion and a deep level, and no starting structure was made to localise a single one.", "Only the neutral defect was calculated, though in a crystal with a gap a charged one may cost less.", "The remaining notes are on the crystal's structure and ground state.", "The gap in r²SCAN is typically 20 to 30% too narrow, by our tests."], "values": {"formation_energy_with_its_atom_put_in_its_element_eV": 5.21, "the_same_with_no_atom_moved_eV": 6.07, "element_as": "fcc Al (space group Fm-3m)", "change_of_net_moment_muB": null}, "structure": {"cell": {"a": 3.461, "c": 6.248}, "sites": [["Ca", "1a", 0, 0, 0], ["Al", "2d", "1/3", "2/3", 0.3651], ["C", "2d", "1/3", "2/3", 0.7108]], "relaxed_in": "r²SCAN", "starting_structure": "a calculated one from the Open Quantum Materials Database"}, "ground_state": {"method": "r²SCAN", "program": "dft", "energy_above_hull_meV_per_atom": 0, "magnetic_order": "none"}, "notes_on_the_results": {"notes": ["Relaxing moves the nearest atoms: 4 C by 0.18 Å outwards on average.", "It has a moment of 2.08 μB. This cell's electrons don't divide between the spins in whole numbers, as a lone defect's would, so its moment is unsure. The crystal's gap in r²SCAN is 1.12 eV, and the vacancy leaves 2.0 empty states in it, about 0.5 eV above the valence band (from 0.1 to 0.7 eV in this cell), and 1.0 holes in the valence band or near it. Electrons or holes crowd the band of so small a cell, and an estimate of that, 0.12 eV, has been taken off the energy. Even so, the vacancy's energy can lie 0.5 eV from a lone one's.", "A learned potential (PET-OMat) gave DFT its first guess. It also pushed the atoms around this vacancy to look for other minima, and the lowest that it reached in that way led DFT to a higher form. Also relaxed: the same site from a pushed guess, 0.92 eV higher (its largest move is C's 2.39 Å, its shortest new contact is C–C at 1.33 Å and its highest filled level lies about 0.9 eV above the valence band)."]}, "run_times": {"this_property": ["The learned potential PET-OMat, relaxations of a supercell with a vacancy (89 atoms, 1 defect position): 48 s on 16 vCPUs (AMD EPYC).", "r²SCAN relaxation in a fixed cell, 5 runs (9 k-points): from 18 s (89 atoms, 5 steps) to 62 s (89 atoms, spin-polarised, 6 steps) on 16 vCPUs (AMD EPYC), summing to 2.8 min.", "r²SCAN single point, 8 runs (89 atoms, spin-polarised): from 22 s (9 k-points) to 46 s (18 k-points) on 16 vCPUs (AMD EPYC), summing to 4.4 min.", "r²SCAN single point, 2 runs (5 atoms): 6 s (162 k-points) and 8 s (324 k-points) on 4 vCPUs (AMD EPYC).", "Together these used 2.2 vCPU-hours.", "Its runs, timed or not, include those on the perfect crystal, but not any shared ones behind its element's energy."]}}